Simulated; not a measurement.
{"formula": "Ag2HgGeTe4", "space_group": "I-4", "property": "surface energy and band edges", "of": {"face": "(1 1 2)", "terminations": ["Ag2HgGe, with 3 Te at 0.87 Å beneath it as cut", "Te, with 3 Te at 0.17 Å beneath it as cut"]}, "method": {"name": "r²SCAN+rVV10 on a slab", "program": "dft"}, "notes": ["The cut breaks 2.9 Ag–Te (2.75 to 2.79 Å), 1.4 Ge–Te (2.62 Å) and 1.4 Hg–Te (2.82 Å) bonds per nm², for the two new faces together.", "The slab's two sides differ, so its energy and stress are their means, and any pair of numbers is in the order of the terminations.", "The slab is bare and stoichiometric. A learned potential (PET-OMat) chose its cut.", "The values leave out spin–orbit coupling.", "The remaining notes are on the crystal's structure and ground state.", "r²SCAN+rVV10 puts Cu's and Ag's filled d levels too high, so such a compound's gap is typically 0.6 to 1.1 eV too narrow, and can close.", "With spin–orbit coupling a gap in r²SCAN+rVV10 is usually too narrow, so it needn't be nearer the real one than the gap without."], "caution": "Some of these results are doubtful; see the notes after them.", "values": {"mean_surface_energy_J_per_m2": null, "ionisation_energy_eV": null, "electron_affinity_eV": null}, "structure": {"cell": {"a": 6.38, "c": 12.457}, "sites": [["Ag", "2a", 0, 0, 0], ["Ag", "2c", 0, 0.5, 0.25], ["Hg", "2b", 0, 0, 0.5], ["Ge", "2d", 0, 0.5, 0.75], ["Te", "8g", 0.2333, 0.2568, 0.8696]], "relaxed_in": "r²SCAN+rVV10", "starting_structure": "a calculated one, made by putting other elements into a structure from the Materials Project or the Crystallography Open Database and relaxing it with the learned potential PET-OMat", "slab": {"atoms": 40, "thickness_A": 18.3, "surface_cell": {"a": 7.69, "b": 9.02, "gamma": 90.0}}}, "ground_state": {"method": "r²SCAN+rVV10", "program": "dft", "energy_above_hull_meV_per_atom": 7, "magnetic_order": "none"}, "notes_on_the_results": {"notes": ["As cut, the slab seems to have an electric field inside, from a polar cut or from charge that passes between its sides, and it wasn't relaxed. Another termination of this face needn't have one. Such a field tilts a slab's levels, and makes its energy depend on its thickness. So its figures are unreliable, and none is given as a value."], "on_the_method": {"known_error": "None applies, since it gives no value."}}, "run_times": {"this_property": ["The learned potential PET-OMat, first guess at the structure, which DFT may not use (8 atoms): 10 s on 4 vCPUs (AMD EPYC).", "The learned potential PET-OMat, screening and relaxations of candidate slabs, 5 runs (at most 128 atoms): from 60 s (1 face) to 3.1 min (14 faces) on 16 vCPUs, summing to 8.1 min.", "r²SCAN+rVV10 single point, 36 runs: from 12 s (24 atoms, 6 k-points, cell with vacuum) to 9.8 min (64 atoms, 36 k-points, cell with vacuum) on 16 vCPUs, summing to 68 min.", "r²SCAN+rVV10 single point, 5 runs (8 atoms): from 18 s (128 k-points) to 38 s (160 k-points) on 4 vCPUs (AMD EPYC), summing to 2.6 min.", "r²SCAN+rVV10 relaxation in a fixed cell, 9 runs (cell with vacuum): from 42 s (24 atoms, 9 k-points, 6 steps) to 4.2 min (80 atoms, 6 k-points, 8 steps) on 16 vCPUs (AMD EPYC), summing to 16 min.", "HSE06 single point with band energies, 2 runs (8 atoms, 75 k-points): 34 s (bands at 1 k-point) and 54 s (bands at 3 k-points) on 16 vCPUs (AMD EPYC).", "HSE06 single point (8 atoms, 75 k-points): 57 s on 16 vCPUs (AMD EPYC).", "r²SCAN+rVV10 single point with band energies (8 atoms, 75 k-points, bands at 1 k-point): 12 s on 4 vCPUs (AMD EPYC).", "r²SCAN+rVV10 single point with band energies, 3 runs (cell with vacuum): from 89 s (40 atoms, 16 k-points, bands at 17 k-points) to 4.4 min (80 atoms, 12 k-points, bands at 12 k-points) on 16 vCPUs (AMD EPYC), summing to 7.7 min.", "HSE06 single point, 2 runs (24 atoms, cell with vacuum): 2.0 min (6 k-points) and 2.6 min (9 k-points) on 16 vCPUs (AMD EPYC).", "Together these used 29 vCPU-hours.", "These runs were for 9 cuts of its faces together."]}}